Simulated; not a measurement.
{"material": "amorphous Si₉₂La₈ oxynitride with 65% N", "nominal_atomic_percent": {"La": 3.23, "N": 38.78, "O": 20.88, "Si": 37.11}, "how_its_cells_were_made": "The learned potential PET-MAD-S 1.6 cooled 6 melts of about 100 atoms (starting temperature 3500 to 4400 K) at 76 to 96 K/ps, with its pressure corrected to DFT's, to 45% of their starting temperature, and then to 300 K in a few ps. VASP, in r²SCAN+rVV10 without spin, then relaxed each glass's atoms and volume at 0 K. Springs kept the hot anions from pairing. So fast a quench leaves more disorder than a real glass has, and the composition may really crystallise or unmix.", "cell": "Number 6 of 6. One cell's values scatter about the glass's.", "atoms_in_the_cell": {"La": 3, "N": 39, "O": 20, "Si": 37}, "structure": {"method": "A learned potential's quench, last relaxed in r²SCAN+rVV10 by our DFT code.", "cubic_cell_side_angstrom": 10.533, "positions_angstrom": {"La": [[5.91, 8.0, 5.24], [1.75, 8.85, 3.24], [9.87, 4.72, 8.14]], "N": [[2.85, 8.77, 9.82], [7.4, 4.3, 7.58], [1.56, 4.75, 7.52], [7.65, 9.21, 7.62], [5.66, 10.41, 9.52], [2.98, 2.35, 8.6], [2.61, 7.32, 1.65], [1.07, 6.11, 5.22], [1.87, 9.01, 5.57], [9.6, 1.04, 0.62], [9.88, 4.69, 3.35], [3.87, 0.65, 5.3], [10.0, 3.83, 0.81], [2.7, 7.23, 7.38], [2.91, 0.23, 2.83], [9.05, 0.88, 6.09], [6.35, 5.67, 9.77], [8.76, 6.94, 8.77], [10.49, 0.55, 4.08], [4.21, 4.71, 7.66], [3.41, 6.15, 9.74], [8.29, 8.98, 4.59], [5.18, 7.89, 8.54], [0.78, 2.2, 2.3], [8.3, 0.92, 3.04], [0.79, 6.76, 9.89], [8.04, 3.53, 10.05], [5.4, 2.79, 9.34], [10.5, 2.48, 8.84], [5.29, 7.45, 0.97], [1.39, 1.02, 6.71], [5.69, 1.37, 3.75], [5.63, 5.64, 5.52], [1.65, 4.89, 2.61], [3.08, 1.22, 0.47], [10.4, 7.83, 7.25], [5.08, 2.85, 6.3], [3.41, 2.7, 2.9], [10.31, 7.43, 3.15]], "O": [[6.45, 0.5, 6.34], [4.46, 7.84, 3.56], [7.77, 6.47, 3.67], [3.06, 4.32, 5.21], [7.87, 4.27, 5.03], [1.27, 0.35, 9.33], [7.55, 4.16, 2.28], [9.85, 9.19, 9.64], [6.06, 9.96, 1.97], [1.14, 9.93, 0.94], [4.37, 5.38, 2.5], [3.52, 9.89, 7.5], [3.29, 3.82, 0.61], [7.88, 6.69, 6.31], [6.63, 1.63, 0.89], [7.69, 1.28, 8.64], [7.2, 8.33, 10.22], [8.48, 6.07, 0.74], [0.48, 3.2, 5.55], [7.95, 8.33, 1.99]], "Si": [[2.62, 10.38, 6.21], [8.22, 4.89, 3.6], [4.5, 4.5, 5.96], [4.15, 6.99, 2.2], [6.37, 9.1, 8.86], [6.42, 1.3, 9.8], [2.47, 10.26, 10.45], [1.35, 7.58, 6.3], [7.7, 6.7, 10.03], [4.37, 3.03, 7.85], [5.0, 6.71, 9.89], [1.56, 4.53, 5.85], [8.71, 7.83, 3.37], [3.65, 2.58, 10.18], [3.54, 8.46, 8.27], [10.52, 10.4, 10.39], [9.56, 2.55, 10.25], [6.73, 4.12, 9.08], [10.33, 7.71, 9.04], [8.86, 0.03, 4.52], [0.37, 3.86, 2.24], [3.22, 4.26, 2.25], [5.41, 1.39, 5.49], [6.68, 0.91, 2.4], [7.11, 5.15, 6.19], [2.26, 7.2, 0.02], [3.95, 1.21, 3.66], [9.92, 1.19, 2.48], [2.37, 1.6, 2.05], [0.14, 1.51, 5.61], [7.84, 0.41, 7.23], [8.65, 7.8, 7.24], [2.87, 5.67, 8.15], [0.5, 5.96, 3.57], [6.52, 8.59, 1.28], [8.42, 4.45, 0.93], [1.37, 1.74, 8.28]]}}, "density": {"method": "The volume that VASP's r²SCAN+rVV10 gave after the learned potential's quench.", "known_error": "It was 4% from the measured density (root mean square) in 45 oxide glasses and dense films.", "g_per_cm3": 3.3}, "thermal_conductivity": {"method": "Calculated by the harmonic theory of Allen and Feldman, in r²SCAN+rVV10 without spin, by our plane-wave PAW DFT code. That relaxed the cell's atoms again at its volume, to 0.003 eV/Å, and found its force constants by perturbation theory, at 500 eV and Γ. They were interpolated to 4×4×4 wavevectors, with the long-ranged forces of the Born charges. A mode's diffusivity sums its couplings to the others by the heat flux, and we gave that sum's delta function a Gaussian's standard deviation of 1.7 meV, which is four spacings of the lower half of the modes. The modes have Bose–Einstein statistics, and the structure is frozen at every temperature. Anharmonicity, the long free paths of sound waves, any electrons' heat and a film's interfaces are left out.", "known_error": "It usually reads low, and it failed its check on films. For about 55 bulk oxide glasses at room temperature, it gave a median 0.8 of the measured value, and 0.65 to 1.1 for eight in ten. About a quarter of those were measured as diffusivities, which we multiplied by our own heat capacities. For 19 oxide and nitride films the median was 0.8 too, but that range was 0.5 to 1.6, and it predicted the changes between one laboratory's films no better than assuming none. In–Zn and In–Ga–Zn oxides read 0.45 to 0.75, and no oxide of Hf or Zr could be checked. Other temperatures are nearly unchecked, and the cold values can be much lower still, as Si₃N₄'s was at 100 K.", "at_300_k_w_per_m_k": 1.1, "along_x_y_and_z_at_300_k_w_per_m_k": [1.13, 1.07, 1.11], "by_temperature_w_per_m_k": {"100 K": 0.417, "150 K": 0.663, "200 K": 0.852, "250 K": 0.995, "300 K": 1.1, "400 K": 1.25, "500 K": 1.34, "600 K": 1.4}}, "dielectric_response": {"method": "Perturbation theory in r²SCAN+rVV10 by our DFT code, on a shifted 2×2×2 mesh, with the ions' part from the harmonic modes at Γ. One soft mode can dominate that part in a cell.", "known_error": "These weren't themselves checked against measurements. In 356 oxide cells both constants were a median 2% above those of a method in VASP, whose static constant erred by about 25% against measured oxides. That one was 1.6 to 1.8 times too high for five of nine films with much La or Zr, and only 0.4 to 0.6 of the four highest measured constants, those of Nb₂O₅, SrTa₂O₆, LaLuO₃ and a bismuth borate.", "electronic_dielectric_constant": 3.74, "static_dielectric_constant": 8.99, "mean_born_charges_e": {"La": 4.01, "N": -2.39, "O": -2.0, "Si": 3.28}}, "run_times": ["r²SCAN+rVV10 relaxation, perturbation theory with a field and Allen–Feldman sums in our DFT code (99 atoms): 329 s on 16 vCPUs (AMD EPYC)."]}